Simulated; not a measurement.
{"material": "A free film of anatase (I4₁/amd) TiO2 with (112) faces, 6 layers of cations thick, at its crystal's own lattice, with 1 × (O replaced by 2 F) on each face of the cell", "series": ["A free film of anatase (I4₁/amd) TiO2 with (112) faces, 6 layers of cations thick, at its crystal's own lattice, with both faces ended alike. What changes is the ending."], "method": "Plane-wave PAW DFT in VASP 6.6.1, with static nuclei and a 600 eV cutoff, on a neutral periodic film of Ti12O22F4 with 14 Å of vacuum and a dipole correction. It was cut from the crystal's r²SCAN+rVV10 structure (indexed on a cell of 3.775, 3.775 and 9.530 Å at 90.0°, 90.0° and 90.0°), with a face of 5.338 × 5.462 Å at 90.0°. Energies are on a 2×2 k-mesh that is shifted off Γ. Levels are on a 2×2 one with Γ, which can miss a band's edge, and so are HSE06's energies, as differences from r²SCAN+rVV10's. One-shot HSE06 is HSE06's energy and levels on r²SCAN+rVV10's orbitals, without self-consistency. There is no vibrational energy, substrate or electrode. The learned potential PET-MAD, with an electrostatic term of ours, relaxed 592 arrangements of a face on 2 cuts of the crystal, with the inside held, and then 61 whole films. With its steps, r²SCAN+rVV10 relaxed 7 structures, and this is the lowest that keeps the phase. The others ended +0.10, +0.16, +0.19, +0.21, +0.21 and +0.25 eV from it. No larger cell was searched, and no other phase unless the film fell into it. Every atom was free, with no symmetry. The other functionals' values are single points on that structure and on its crystal's. By our own marks, a film keeps its phase if at most a twentieth of its middle layers' bonds break, as few are new, and as vectors they lie within 0.35 Å of the crystal's on average. A bond that moves by over 1.2 Å counts as broken.", "known_errors": ["We have no measured energy for this sort of ending.", "The crystals' ionisation energies in HSE06, one-shot or self-consistent, against 9 from photoemission on oxides and GaN: 7% off on average (our mark is 10%), and 3 are too large in size; the changes between them are 71% off (mark 50%), and 24 of 27 go the right way. This missed our marks.", "A search with twice the effort, from another seed, found a lower form, by over 0.02 J/m², in 3 of 34 films with an ending or moved ions that keep their phase. The largest gain was 0.09 J/m², or 8% of their mean surface energy.", "The records give the forms so found, but a film with no such start may have missed as much.", "In PBEsol, Quantum ESPRESSO's energies for each area differ from VASP's by 1.1% on average, in 82 of our bare films.", "On average over the 83 of our bare TiO2 films that had both, one-shot HSE06 differs from self-consistent HSE06 by 1.2% in the energy for each area, -0.04 eV (-0.4%) in the ionisation energy and +0.40 eV (+10.1%) in the gap.", "All these functionals put the anatase, brookite and α-PbO₂-type crystals under rutile, but calorimetry has the first two 27 and 7 meV per cation over it (Ranade et al., 2002), so comparisons of TiO2's phases are biased against rutile."], "doubts": ["Some of these results are doubtful; see the notes after them."], "thickness_at_the_crystal's_density_nm": 1.4, "r²SCAN+rVV10_phase": "Of the 42 bonds that its middle has as cut, it has broken 0, and it has made 0 new. As vectors they lie 0.08 Å from the crystal's. The coordination there is 5.9. So it keeps its phase.", "energies": {"about": "The film's energy over that of its crystal and the gases, for the area of its two faces, so it's their mean. The cell takes up 4 HF and gives off 2 H2O, as free molecules at 0 K.", "surface_energy_J_per_m2": {"r²SCAN+rVV10": 0.193, "r²SCAN": 0.033, "PBEsol": 0.025, "LDA": 0.146, "one-shot HSE06": 0.037, "HSE06": 0.04}, "the_compound's_usual_phase": "rutile (P4₂/mnm)", "the_film's_energy_over_that_phase's_crystal_and_the_gases_meV_per_cation": {"r²SCAN+rVV10": 54.1, "r²SCAN": -32.4, "PBEsol": -55.8, "LDA": 8.4, "one-shot HSE06": -79.2, "HSE06": -79.5}, "its_own_crystal's_part_of_that_meV_per_cation": {"r²SCAN+rVV10": -4.3, "r²SCAN": -42.5, "PBEsol": -63.4, "LDA": -35.8, "one-shot HSE06": -90.5, "HSE06": -91.7}, "coverage": "3.43 × (O replaced by 2 F) per nm²", "energy_of_the_change_from_the_bare_film_eV": {"for": "each (O replaced by 2 F)", "r²SCAN+rVV10": -1.797, "r²SCAN": -1.74, "PBEsol": -1.551, "LDA": -1.716, "one-shot HSE06": -1.494, "HSE06": -1.514, "methods_agree_on_the_sign": "yes"}}, "r²SCAN+rVV10_stress": {"about": "The film's stress beyond its crystal's, as the mean of its two faces. It's positive where a face would shrink, and x is along the cell's first axis.", "surface_stress_N_per_m": {"xx": 0.22, "yy": 2.35, "xy": 0.65}}, "levels_eV": {"the_top's_vacuum_over_the_bottom's": {"r²SCAN+rVV10": 0.0, "r²SCAN": 0.0, "PBEsol": 0.0, "LDA": 0.0, "HSE06": 0.0}, "about_the_edges": "Against the vacuum beside each face. The film's own edges are its last filled and first empty levels, wherever in the film they lie. The crystal's edges are those of the bulk, placed by the mean potential at the middle layers' cations, so they leave out surface states and confinement.", "the_film's_own_edges": {"r²SCAN+rVV10": {"top": {"ionisation_energy": 8.67, "electron_affinity": 5.83}, "bottom": {"ionisation_energy": 8.68, "electron_affinity": 5.83}, "gap": 2.85}, "one-shot HSE06": {"top": {"ionisation_energy": 9.36, "electron_affinity": 4.98}, "bottom": {"ionisation_energy": 9.36, "electron_affinity": 4.99}, "gap": 4.38}, "HSE06": {"top": {"ionisation_energy": 9.49, "electron_affinity": 5.49}, "bottom": {"ionisation_energy": 9.5, "electron_affinity": 5.5}, "gap": 4.0}}, "the_crystal's_edges": {"r²SCAN+rVV10": {"top": {"ionisation_energy": 8.73, "electron_affinity": 6.19}, "bottom": {"ionisation_energy": 8.73, "electron_affinity": 6.19}, "gap": 2.54}, "one-shot HSE06": {"top": {"ionisation_energy": 9.43, "electron_affinity": 5.36}, "bottom": {"ionisation_energy": 9.43, "electron_affinity": 5.37}, "gap": 4.06}, "HSE06": {"top": {"ionisation_energy": 9.56, "electron_affinity": 5.89}, "bottom": {"ionisation_energy": 9.57, "electron_affinity": 5.89}, "gap": 3.68}}, "change_in_the_crystal's_ionisation_energy_from_the_bare_film_as_the_faces'_mean": {"r²SCAN+rVV10": 0.56, "one-shot HSE06": 0.56, "HSE06": 0.62, "methods_agree_on_the_sign": "yes"}}, "r²SCAN+rVV10_structure": {"about": "Coordinations are Hoppe's effective ones, with their weighted bond lengths. An anion's charge is Bader's, with its hydrogens'. A face's anions are those down to 1.2 Å under its outer layer of cations.", "space_group_within_0.05_A": "P-1", "its_cut_leaves_two_like_faces": true, "the_crystal": {"coordination": 6.0, "bond_A": 1.945, "bader_charge_e": 2.36, "anions": ["4 O on 3 cations at 1.95 Å, -1.18 e"]}, "layers_of_cations_from_the_top": {"coordination": [5.1, 5.8, 5.9, 5.9, 5.8, 5.1], "bond_A": [1.9, 1.941, 1.947, 1.947, 1.941, 1.9], "bader_charge_e": [2.34, 2.35, 2.36, 2.36, 2.35, 2.34]}, "each_face's_anions_and_any_foreign_ones_inside": {"top": ["1 F on 1 cation at 1.74 Å, -0.59 e", "1 F on 2 cations at 2.01 Å, -0.72 e", "1 O on 2 cations at 1.81 Å, -1.03 e", "2 O on 3 cations at 1.96 Å, -1.16 e"], "bottom": ["1 F on 1 cation at 1.74 Å, -0.59 e", "1 F on 2 cations at 2.01 Å, -0.72 e", "1 O on 2 cations at 1.81 Å, -1.03 e", "2 O on 3 cations at 1.96 Å, -1.16 e"]}, "cell_A": [[5.338, 0.0, 0.0], [0.0, 5.462, 0.0], [0.0, 0.0, 30.3]], "fractional_positions": {"F": "0.5838 0.6790 0.7694; 0.4412 0.0081 0.6907; 0.3078 0.6706 0.3092; 0.1649 0.0009 0.2306", "Ti": "0.5629 0.6932 0.7121; 0.0157 0.6100 0.6569; 0.7445 0.1192 0.6528; 0.5066 0.8477 0.5774; 0.2467 0.3543 0.5764; 0.0021 0.0873 0.5011; 0.7472 0.5916 0.4989; 0.5026 0.3246 0.4236; 0.2426 0.8312 0.4226; 0.0047 0.5597 0.3472; 0.7335 0.0689 0.3432; 0.1862 0.9858 0.2879", "O": "0.2603 0.5691 0.6971; 0.8718 0.8763 0.6930; 0.7368 0.4291 0.6859; 0.0100 0.2827 0.6258; 0.7644 0.8026 0.6174; 0.2511 0.6667 0.6094; 0.5003 0.1697 0.6089; 0.2450 0.0370 0.5457; 0.4935 0.5334 0.5443; 0.9870 0.4025 0.5342; 0.7369 0.9110 0.5294; 0.0124 0.7679 0.4706; 0.7623 0.2764 0.4658; 0.2558 0.1455 0.4557; 0.5043 0.6418 0.4543; 0.2490 0.5092 0.3911; 0.4983 0.0122 0.3906; 0.9849 0.8763 0.3826; 0.7393 0.3962 0.3742; 0.0124 0.2498 0.3141; 0.8773 0.8027 0.3071; 0.4888 0.1097 0.3029"}}, "notes_on_the_results": {"doubts": ["It was cut through a plane of cations, which left at least one face grooved or stepped, with its outer plane only partly filled. Its layers here are equal groups of cations in order of their heights as cut, and one may span two planes. Its faces have since rearranged, and a cation has moved by 1.9 Å.", "It lies on another cut of the crystal than the one that breaks the fewest bonds, on which it ended higher or left its phase. Like films may lie on either cut, and a difference between them can be mainly due to that.", "The bare film that its change counts from lies on another cut of the crystal, so that change includes rearranging the film from one cut to the other."]}, "run_times": ["a crystal's r²SCAN+rVV10 relaxation in VASP, with steps from PET-MAD, 2 runs (6 atoms): 218 to 370 s each on 8 vCPUs (AMD EPYC, Intel Xeon).", "a search of the faces with the learned potential PET-MAD, 6 runs (36 to 38 atoms): 92 to 312 s each on 16 vCPUs (AMD EPYC, Intel Xeon).", "a film's r²SCAN+rVV10 relaxation in VASP, with steps from PET-MAD, 8 runs (36 to 38 atoms): 741 to 2,673 s each on 16 vCPUs (AMD EPYC, Intel Xeon).", "relaxations with the learned potential PET-MAD, 2 runs (38 atoms): 17 to 36 s each on 8 vCPUs (AMD EPYC).", "a film's single points in VASP, in r²SCAN+rVV10, r²SCAN, PBEsol and the LDA, with Bader's charges by critic2, 2 runs (36 to 38 atoms): 749 to 1,109 s each on 16 vCPUs (AMD EPYC, Intel Xeon).", "a film's one-shot HSE06 single point in VASP, after one in r²SCAN+rVV10, 2 runs (36 to 38 atoms): 437 to 584 s each on 16 vCPUs (AMD EPYC).", "a film's HSE06 single point in VASP, after one in r²SCAN+rVV10, 2 runs (36 to 38 atoms): 3,594 to 3,976 s each on 32 vCPUs (AMD EPYC).", "a crystal's single points in VASP, in r²SCAN+rVV10, r²SCAN, PBEsol and the LDA, with Bader's charges by critic2, 3 runs (6 atoms): 137 to 302 s each on 8 vCPUs (AMD EPYC).", "a crystal's one-shot HSE06 single point in VASP, after one in r²SCAN+rVV10, 3 runs (6 atoms): 66 to 351 s each on 8 vCPUs (AMD EPYC, Intel Xeon).", "a crystal's HSE06 single point in VASP, after one in r²SCAN+rVV10, 2 runs (6 atoms): 801 to 1,172 s each on 16 vCPUs (AMD EPYC).", "a crystal's HSE06 single point in VASP, after one in r²SCAN+rVV10 (6 atoms): 2,179 s on 32 vCPUs (AMD EPYC).", "a molecule's r²SCAN+rVV10 relaxation in VASP, and its single points in the other functionals, 2 runs (2 to 3 atoms): 457 to 496 s each on 16 vCPUs (AMD EPYC)."]}